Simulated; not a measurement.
{"material": "amorphous SiO₂/largely crystalline HfO₂ with an oxide layer of 75% La and 25% Lu", "family": "dipole layers between amorphous silica and largely crystalline hafnia", "design": {"dopant": "Lu", "codopant": "La", "share": 75}, "added_cations_1e14_per_cm2": {"La": 5.44, "Lu": 1.81}, "method": "Learned potentials made this structure. NEP89 quenched the two films, and PET-MAD relaxed them, and then, with every mass set to 25 u, melted the middle of the stack at 5000 K, held it at 3200 K for 4.5 ps, cooled it to 1400 K in 9 ps and then to 100 K, and relaxed it. r²SCAN at 500 eV (PAW, Γ point, dipole correction) then relaxed it for up to 12 steps, towards 0.12 eV/Å. Atoms tagged 0 stayed where the potentials put them, and those tagged 2 moved as one body. The undoped stacks' and crystalline oxides' values were calculated beforehand in the DFT code, with the same PAW files. A threshold shift is the vacuum step of a blank, which is the same stack with a layer of HfO₂, less this stack's.", "check_against_measurements": "This method missed its check: for six elements, differences between mean shifts were 0.32 V off, where 0.25 was allowed and predicting no change gives 0.44. That supports a large change's direction, and not its size. The other quantities are unchecked. No measured shift was compared for Lu.", "limits": "There is no silicon channel, gate metal or fixed charge, and the layer was put at the interface by hand. The potentials have no explicit long-range electrostatics. PET-MAD's energies favour large dipoles more than r²SCAN's do, so it probably exaggerates differences between layers. The slab's free faces can set its gap. The melt's height is fixed by an assumed volume for each oxide, which the added thickness mostly repeats.", "note": "This is one small glass. Its step scatters from glass to glass by 0.6 to 1.2 V, depending on the layer, so only the mean of many is a prediction. A state's shares are as the DFT code divides it among the atoms, and another division would give other shares.", "zero_of_the_shifts": "The blank only adds HfO₂ to HfO₂, which should shift nothing, yet its vacuum step lies 0.26 ± 0.05 V from that of the stack with no layer, for an unknown cause. So the zero of these shifts is unsure by about that much, and those from the blank were mostly more negative than the measured ones.", "threshold_shift_of_all_cells_V": {"mean": -0.518, "standard_error": 0.065, "cells": 128, "mean_from_the_stack_with_no_layer": -0.254}, "r2SCAN": {"vacuum_step_hafnia_less_silica_eV": -0.782, "slab_gap_eV": 4.428, "highest_filled_state_shares": {"Si": 0.01, "O": 0.91, "Hf": 0.02, "Lu": 0.05, "La": 0.02}, "lowest_empty_state_shares": {"Si": 0.01, "O": 0.41, "Hf": 0.43, "Lu": 0.01, "La": 0.15}, "threshold_shift_V": -1.084, "largest_force_left_eV_per_angstrom": 0.102, "dopants": {"La": {"effective_coordination_number": 5.19, "oxygen_bond_angstrom": 2.409, "share_of_its_oxygens_on_Si": 0.57, "share_of_its_oxygens_on_Hf": 0.57}, "Lu": {"effective_coordination_number": 5.2, "oxygen_bond_angstrom": 2.191, "share_of_its_oxygens_on_Si": 0.27, "share_of_its_oxygens_on_Hf": 0.73}}, "Si_O_Si_bridges": 39, "oxygens_on_one_Si": 18, "O_O_bonds": 0}, "structure_from_the_learned_potentials": {"cell_angstrom": [10.5, 10.5, 30.0], "elements": "Si O O O O Si O Si O O O O O O O O Si O O O O Si Si O Si Si Si Si O O O O O O O O O Si O O O Si Si O O O Si O Si Si Si Si O O Si O O O O O O O Si Si O O Si Si O Si O O O O O O O Hf O O O O O O Hf Hf Hf Hf Hf Hf Hf O O Hf Hf Hf Hf Hf Hf Hf Hf Hf Hf O O O O O Hf O O O Hf O O Hf O O O O O O O O O O O O O Hf O O Hf O O O O O Hf O O O O O O Lu La La La O La O O O Lu La O O O O La O O O", "tags": "00000110011001011111111110001000100000011011111001110100100101001111111022111212111212111222212111111221221221112122111222122212221122221112211211111111111111111111", "positions_angstrom": [[9.438, 1.567, 7.587], [3.667, 6.087, 7.746], [10.252, 8.343, 5.966], [7.912, 2.169, 7.74], [0.241, 3.894, 8.868], [10.094, 9.327, 12.056], [5.356, 1.442, 17.078], [0.986, 3.529, 7.494], [6.335, 0.138, 7.501], [6.665, 5.32, 11.565], [4.176, 2.544, 11.135], [3.45, 8.221, 9.27], [4.907, 9.695, 5.609], [1.236, 5.831, 13.735], [9.073, 8.654, 8.466], [2.568, 6.695, 11.653], [1.105, 4.922, 15.139], [0.943, 8.876, 12.846], [0.385, 5.223, 11.202], [5.507, 0.424, 14.708], [2.74, 1.581, 13.139], [6.249, 6.758, 10.978], [9.034, 3.33, 14.3], [8.757, 9.456, 12.882], [9.965, 4.848, 9.926], [6.342, 1.71, 7.856], [2.511, 9.424, 8.679], [1.383, 8.343, 6.17], [10.356, 0.301, 11.4], [2.467, 2.821, 7.617], [5.47, 8.047, 7.55], [5.261, 2.635, 7.04], [9.912, 2.11, 13.827], [9.355, 0.16, 6.806], [1.267, 4.969, 6.82], [10.402, 2.577, 6.731], [9.43, 6.233, 9.206], [3.481, 10.419, 6.021], [10.253, 1.352, 8.981], [1.851, 10.249, 9.88], [5.347, 6.448, 9.672], [2.72, 5.62, 6.5], [4.968, 5.026, 17.462], [8.673, 4.011, 10.459], [5.95, 1.848, 9.4], [2.479, 4.086, 12.292], [1.678, 5.489, 12.159], [7.583, 8.795, 6.221], [6.082, 9.27, 6.686], [5.581, 1.752, 10.962], [2.735, 2.56, 11.841], [8.999, 7.685, 9.745], [2.229, 6.995, 5.736], [1.573, 2.169, 10.763], [9.071, 9.065, 6.877], [2.196, 9.582, 5.451], [1.457, 6.109, 16.216], [1.453, 8.596, 7.776], [3.56, 4.339, 5.833], [7.541, 7.62, 10.457], [3.37, 10.364, 7.661], [10.032, 8.253, 10.828], [4.518, 7.212, 8.558], [3.714, 2.834, 6.52], [9.739, 7.583, 14.917], [10.001, 4.416, 15.189], [8.651, 8.054, 15.984], [7.611, 4.015, 11.691], [4.109, 6.427, 17.428], [0.709, 0.934, 10.216], [6.728, 2.651, 11.748], [3.457, 1.497, 5.59], [0.256, 9.821, 22.523], [3.76, 2.047, 22.731], [8.581, 5.841, 19.831], [6.314, 5.591, 18.248], [2.011, 3.664, 20.823], [7.259, 0.575, 24.111], [5.429, 3.274, 20.825], [7.255, 9.821, 22.524], [9.975, 3.606, 18.494], [3.032, 6.295, 19.728], [2.342, 0.825, 16.398], [5.507, 6.982, 24.542], [5.439, 1.911, 19.051], [3.758, 0.573, 24.11], [9.2, 7.528, 18.849], [7.282, 9.873, 20.349], [0.231, 9.887, 20.472], [2.007, 8.412, 23.007], [9.008, 3.165, 23.027], [9.006, 4.539, 24.496], [2.009, 1.725, 24.547], [5.367, 7.272, 19.233], [5.508, 8.412, 23.007], [9.11, 1.899, 19.132], [0.574, 10.335, 17.275], [1.165, 8.198, 14.808], [3.86, 9.946, 20.37], [2.081, 7.029, 18.056], [3.734, 4.582, 20.442], [7.257, 5.832, 24.121], [3.757, 5.832, 24.121], [5.526, 5.85, 20.649], [9.007, 6.981, 24.542], [5.506, 9.786, 24.474], [5.455, 8.576, 20.874], [2.005, 4.539, 24.496], [5.508, 3.164, 23.028], [7.136, 8.287, 18.968], [0.391, 6.26, 18.798], [9.595, 1.282, 17.132], [0.257, 5.831, 24.12], [0.489, 8.742, 18.806], [3.755, 4.572, 22.542], [0.258, 0.575, 24.11], [5.676, 0.556, 20.579], [9.229, 9.128, 17.12], [0.52, 0.849, 19.155], [0.256, 4.573, 22.54], [5.507, 4.54, 24.495], [7.258, 4.574, 22.541], [2.061, 9.102, 20.912], [0.258, 2.05, 22.731], [9.01, 9.784, 24.475], [2.006, 6.981, 24.54], [3.157, 8.653, 14.339], [3.758, 7.295, 22.725], [0.256, 7.295, 22.723], [9.008, 8.411, 23.007], [9.11, 8.522, 20.735], [8.966, 0.543, 20.673], [2.009, 3.164, 23.027], [9.008, 1.724, 24.549], [7.257, 7.295, 22.724], [7.259, 2.05, 22.732], [4.312, 3.9, 18.496], [7.267, 3.164, 18.847], [7.144, 4.557, 20.389], [5.51, 1.724, 24.549], [2.008, 9.786, 24.475], [8.486, 6.791, 17.025], [8.916, 3.333, 20.893], [3.753, 9.82, 22.522], [0.437, 10.055, 15.204], [0.105, 4.633, 20.234], [3.254, 8.751, 12.038], [4.018, 9.737, 16.365], [4.432, 2.492, 15.205], [7.862, 2.908, 15.345], [8.326, 4.5, 17.107], [3.628, 1.03, 19.255], [5.367, 4.378, 16.068], [1.906, 8.627, 16.756], [1.212, 1.506, 14.614], [7.56, 0.592, 16.264], [7.36, 0.648, 18.676], [5.452, 0.26, 11.522], [5.469, 7.678, 12.037], [7.293, 8.74, 15.431], [6.591, 9.482, 13.142], [8.408, 4.185, 13.08], [1.994, 3.577, 15.189], [3.97, 8.725, 18.692]]}, "structure_after_r2SCAN": {"cell_angstrom": [10.5, 10.5, 30.0], "elements": "Si O O O O Si O Si O O O O O O O O Si O O O O Si Si O Si Si Si Si O O O O O O O O O Si O O O Si Si O O O Si O Si Si Si Si O O Si O O O O O O O Si Si O O Si Si O Si O O O O O O O Hf O O O O O O Hf Hf Hf Hf Hf Hf Hf O O Hf Hf Hf Hf Hf Hf Hf Hf Hf Hf O O O O O Hf O O O Hf O O Hf O O O O O O O O O O O O O Hf O O Hf O O O O O Hf O O O O O O Lu La La La O La O O O Lu La O O O O La O O O", "tags": "00000110011001011111111110001000100000011011111001110100100101001111111022111212111212111222212111111221221221112122111222122212221122221112211211111111111111111111", "positions_angstrom": [[9.438, 1.567, 7.587], [3.667, 6.087, 7.746], [10.252, 8.343, 5.966], [7.912, 2.169, 7.74], [0.241, 3.894, 8.868], [10.083, 9.338, 12.058], [5.357, 1.424, 17.149], [0.986, 3.529, 7.494], [6.335, 0.138, 7.501], [6.673, 5.349, 11.573], [4.171, 2.567, 11.11], [3.45, 8.221, 9.27], [4.907, 9.695, 5.609], [1.243, 5.838, 13.738], [9.073, 8.654, 8.466], [2.555, 6.7, 11.632], [1.107, 4.936, 15.143], [0.924, 8.898, 12.869], [0.376, 5.231, 11.213], [5.482, 0.428, 14.751], [2.725, 1.581, 13.107], [6.254, 6.782, 10.98], [9.041, 3.365, 14.314], [8.744, 9.472, 12.88], [9.967, 4.852, 9.931], [6.342, 1.71, 7.856], [2.511, 9.424, 8.679], [1.383, 8.343, 6.17], [10.361, 0.311, 11.401], [2.467, 2.821, 7.617], [5.47, 8.047, 7.55], [5.261, 2.635, 7.04], [9.94, 2.175, 13.799], [9.355, 0.16, 6.806], [1.267, 4.969, 6.82], [10.402, 2.577, 6.731], [9.43, 6.233, 9.206], [3.481, 10.419, 6.021], [10.253, 1.352, 8.981], [1.852, 10.251, 9.878], [5.342, 6.457, 9.68], [2.72, 5.62, 6.5], [4.975, 5.03, 17.509], [8.677, 4.018, 10.474], [5.946, 1.83, 9.398], [2.475, 4.096, 12.285], [1.673, 5.498, 12.163], [7.583, 8.795, 6.221], [6.082, 9.27, 6.686], [5.576, 1.771, 10.962], [2.734, 2.576, 11.822], [9.003, 7.687, 9.746], [2.229, 6.995, 5.736], [1.578, 2.181, 10.739], [9.071, 9.065, 6.877], [2.196, 9.582, 5.451], [1.473, 6.101, 16.234], [1.453, 8.596, 7.776], [3.56, 4.339, 5.833], [7.54, 7.634, 10.441], [3.37, 10.364, 7.661], [10.031, 8.26, 10.833], [4.518, 7.212, 8.558], [3.714, 2.834, 6.52], [9.744, 7.592, 14.957], [9.997, 4.458, 15.196], [8.654, 8.071, 16.021], [7.609, 4.036, 11.7], [4.101, 6.418, 17.464], [0.71, 0.942, 10.215], [6.722, 2.674, 11.735], [3.457, 1.497, 5.59], [0.273, 9.834, 22.571], [3.777, 2.06, 22.779], [8.588, 5.849, 19.856], [6.318, 5.605, 18.283], [2.03, 3.664, 20.883], [7.276, 0.588, 24.16], [5.449, 3.283, 20.867], [7.272, 9.834, 22.572], [10.008, 3.606, 18.544], [3.015, 6.277, 19.762], [2.369, 0.845, 16.391], [5.524, 6.995, 24.59], [5.454, 1.907, 19.123], [3.775, 0.587, 24.158], [9.212, 7.547, 18.886], [7.3, 9.883, 20.402], [0.247, 9.897, 20.517], [2.024, 8.426, 23.055], [9.025, 3.179, 23.075], [9.023, 4.553, 24.544], [2.026, 1.738, 24.595], [5.392, 7.278, 19.285], [5.524, 8.425, 23.055], [9.129, 1.903, 19.186], [0.579, 10.36, 17.312], [1.151, 8.227, 14.83], [3.869, 9.944, 20.415], [2.086, 7.037, 18.08], [3.743, 4.591, 20.49], [7.274, 5.845, 24.17], [3.774, 5.845, 24.169], [5.537, 5.856, 20.697], [9.024, 6.994, 24.59], [5.523, 9.799, 24.522], [5.468, 8.578, 20.92], [2.022, 4.553, 24.544], [5.525, 3.177, 23.076], [7.149, 8.3, 19.02], [0.395, 6.271, 18.813], [9.598, 1.299, 17.176], [0.274, 5.844, 24.168], [0.496, 8.763, 18.847], [3.772, 4.585, 22.59], [0.275, 0.588, 24.158], [5.688, 0.556, 20.64], [9.249, 9.138, 17.151], [0.531, 0.861, 19.202], [0.273, 4.586, 22.589], [5.524, 4.553, 24.544], [7.275, 4.587, 22.589], [2.073, 9.102, 20.957], [0.274, 2.063, 22.78], [9.027, 9.798, 24.523], [2.023, 6.994, 24.588], [3.149, 8.666, 14.354], [3.774, 7.308, 22.773], [0.273, 7.308, 22.772], [9.024, 8.424, 23.055], [9.126, 8.531, 20.776], [8.984, 0.552, 20.732], [2.026, 3.177, 23.075], [9.025, 1.737, 24.597], [7.274, 7.308, 22.772], [7.276, 2.063, 22.781], [4.329, 3.903, 18.546], [7.292, 3.175, 18.883], [7.169, 4.558, 20.438], [5.527, 1.737, 24.597], [2.025, 9.8, 24.524], [8.467, 6.815, 17.064], [8.934, 3.352, 20.936], [3.77, 9.833, 22.57], [0.42, 10.077, 15.239], [0.132, 4.652, 20.265], [3.236, 8.746, 12.046], [4.023, 9.714, 16.373], [4.371, 2.497, 15.311], [7.901, 2.914, 15.382], [8.356, 4.51, 17.152], [3.636, 1.044, 19.33], [5.368, 4.369, 16.117], [1.894, 8.64, 16.782], [1.207, 1.491, 14.592], [7.545, 0.609, 16.331], [7.377, 0.657, 18.744], [5.432, 0.286, 11.544], [5.477, 7.714, 12.036], [7.302, 8.773, 15.468], [6.576, 9.52, 13.172], [8.374, 4.208, 13.107], [1.974, 3.574, 15.188], [3.976, 8.722, 18.732]]}, "run_times": ["melt and quench of 2 cells with the learned potential PET-MAD, 64 runs (164 atoms): 2,238 to 6,788 s each on 4 vCPUs (AMD EPYC, Intel Xeon).", "r²SCAN relaxation, 128 runs (164 atoms): 142 to 1,430 s each on 16 vCPUs (AMD EPYC, Intel Xeon).", "HSE06 single point, 4 runs (164 atoms): 454 to 847 s each on 16 vCPUs (AMD EPYC, Intel Xeon)."]}